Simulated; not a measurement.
{"formula": "B2O3", "space_group": "P3_121", "property": "core-level binding energy in X-ray photoemission", "of": {"line": "O 1s"}, "method": {"name": "HSE06 without the valence electrons' spin–orbit coupling, with a core electron taken out of one atom in a supercell of 60 atoms, and the valence electrons relaxed (ΔSCF)", "program": "dft", "known_error": "In our tests without moments, this calculation in HSE06 missed 25 measured lines of B to Ti by 0.45 eV on average, mostly on the low side."}, "notes": ["The hole leaves the supercell charged. The DFT code adds 0.93 eV for its periodic images, with the electrons' permittivity of 2.7 that it gives in r²SCAN.", "Counted from the valence band's top, an energy tells as much of that top as of the atom's charge, and a spectrum that is counted from the Fermi level would lie higher.", "The sites of O are numbered as the structure lists them, and a value without a site is the mean over its atoms.", "The energies are the calculation's own, with no measured line to set their scale. In the supercell, the DFT code's search for a lower state of the electrons was off. Satellites, vibrations and surfaces are left out.", "The remaining notes are on the crystal's structure and ground state.", "The gap in r²SCAN is typically 20 to 30% too narrow, by our tests."], "structure": {"cell": {"a": 4.346, "c": 8.398}, "sites": [["B", "6c", 0.1682, 0.3977, 0.8914], ["O", "3a", 0.8398, 0, "1/3"], ["O", "6c", 0.1431, 0.5454, 0.462]], "relaxed_in": "r²SCAN", "starting_structure": "a measured one from the Crystallography Open Database"}, "values": {"binding_energy_from_the_valence_band_top_eV": 527.81, "binding_energy_from_the_valence_band_top_by_site_eV": {"O1": 527.78, "O2": 527.83}, "counted_from": "the valence band's top"}, "ground_state": {"method": "r²SCAN", "program": "dft", "energy_above_hull_meV_per_atom": 0, "magnetic_order": "none"}, "notes_on_the_results": {"notes": ["The same calculation in plain r²SCAN gives a mean of 529.35 eV. Part of that difference is the core's own, and alike in all of the element's crystals."]}, "run_times": {"this_property": ["HSE06 single point (15 atoms, 36 k-points): 10 s on 16 vCPUs (AMD EPYC).", "r²SCAN DFPT permittivity and Born charges with their ground state (15 atoms, 81 k-points, further k-points of its own for the field's response): 8 s on 16 vCPUs (AMD EPYC).", "pydefect, image-charge correction: 2 s on 4 vCPUs (AMD EPYC).", "HSE06 ΔSCF core-level binding energy from a ground state and a spin-polarised core-hole run, 2 runs (60 atoms, 9 k-points): 6.2 to 10 min each on 16 vCPUs (AMD EPYC).", "r²SCAN single point (15 atoms, 36 k-points): 4 s on 4 vCPUs (AMD EPYC).", "r²SCAN ΔSCF core-level binding energy from a ground state and a spin-polarised core-hole run, 2 runs (60 atoms, 9 k-points): 41 to 47 s each on 16 vCPUs (AMD EPYC).", "Together these used 4.8 vCPU-hours."]}}